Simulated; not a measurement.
{"formula": "BaMg2(BO3)2", "space_group": "P-1", "property": "band gap", "method": {"name": "HSE06, without phonons or spin–orbit coupling, but for the values that name the coupling", "program": "dft"}, "notes": ["Coordinates of k are in the reciprocal axes of the conventional cell."], "structure": {"cell": {"a": 4.975, "b": 5.183, "c": 6.91, "alpha": 86.47, "beta": 73.28, "gamma": 62.34}, "sites": [["Ba", "1a", 0, 0, 0], ["Mg", "2i", 0.4243, 0.3219, 0.6433], ["B", "2i", 0.2685, 0.3068, 0.2723], ["O", "2i", 0.0225, 0.535, 0.2233], ["O", "2i", 0.3368, 0.022, 0.2404], ["O", "2i", 0.478, 0.3542, 0.3465]], "relaxed_in": "r²SCAN", "starting_structure": "a calculated one from the Alexandria database"}, "values": {"band_gap_eV": 5.61, "gap_type": "indirect", "valence_top_at": "zone-boundary point k = (0, 0, 0.5)", "conduction_bottom_at": "Γ", "least_direct_gap_eV": 5.75, "least_direct_gap_at": "Γ", "band_gap_with_spin_orbit_eV": 5.61}, "ground_state": {"method": "r²SCAN", "program": "dft", "energy_above_hull_meV_per_atom": 71, "band_gap_eV": 4.47, "magnetic_order": "none"}, "notes_on_the_results": {"notes": ["Spin–orbit coupling doesn't change the gap in r²SCAN on this structure, and so is taken not to change HSE06's."], "on_the_method": {"known_error": "In our tests on crystals other than halides to which it gave 4 to 6 eV, HSE06 missed 14 measured band gaps by 0.4 eV on average, nearly always too narrow, and 28 edges of absorption by as much, either way."}}, "run_times": {"this_property": ["HSE06 single point with band energies (11 atoms, 48 k-points, bands at 4 k-points): 14 s on 16 vCPUs (AMD EPYC).", "r²SCAN+SOC single point with band energies (11 atoms, 75 k-points, with a search for the band edges over many further k-points): 11 s on 16 vCPUs (AMD EPYC).", "Together these used 6.7 vCPU-minutes.", "Of these, the runs added for a study of the band edges with spin–orbit coupling (methods run: r²SCAN+SOC) used 2.9 vCPU-minutes.", "A calculation may also rest on runs that weren't added for it."]}}